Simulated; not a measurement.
{"formula": "Sr2In3Ga4Al", "space_group": "P-4m2", "property": "Bader charges", "method": {"name": "r²SCAN, with Bader's analysis of the density", "program": "our DFT code", "known_error": "In our tests on over 100 crystals, our DFT code's and VASP's mean charges of an element differed by 0.01 e in the median, and by about 0.3 e at most, in perchlorates, where our DFT code's match a calculation with all the electrons."}, "notes": ["Sites are numbered by element in the order of the structure's list, and are given only where an element's atoms differ by 0.05 e or more.", "A Bader charge is not an oxidation state: in a salt it's usually smaller, and in an alloy it also counts how the atoms share the space.", "Our own script averages the atoms' charges, and gives any maximum of the density on a bond between two like atoms of a non-metal or metalloid to those atoms.", "Electrons between the atoms, as in an electride, count as an atom's unless the density has a maximum there."], "structure": {"cell": {"a": 4.61, "c": 11.332}, "sites": [["Sr", "2g", 0, 0.5, 0.2487], ["In", "1a", 0, 0, 0], ["In", "2g", 0, 0.5, 0.6346], ["Ga", "1c", 0.5, 0.5, 0.5], ["Ga", "1d", 0, 0, 0.5], ["Ga", "2g", 0, 0.5, 0.8694], ["Al", "1b", 0.5, 0.5, 0]], "relaxed_in": "r²SCAN", "starting_structure": "a calculated one from the Alexandria database"}, "values": {"mean_charges_e": {"Sr": 1.39, "In": -0.28, "Ga": -0.62, "Al": 0.52}, "charges_of_unlike_sites_e": {"In1": -0.16, "In2": -0.34, "Ga1": -0.33, "Ga2": -0.33, "Ga3": -0.9}, "mean_basin_volumes_Å3": {"Sr": 20.8, "In": 26.9, "Ga": 24.9, "Al": 18.9}}, "ground_state": {"method": "r²SCAN", "program": "our DFT code", "energy_above_hull_meV_per_atom": 49, "magnetic_order": "none"}, "run_times": {"this_property": ["Our DFT code, r²SCAN single point with Bader charges (10 atoms, 384 k-points): 42 s on 4 vCPUs (AMD EPYC)."]}}